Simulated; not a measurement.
{"title": "The residual resistivity of Co (hcp) with B between the sites, 12.0 for each 100 of all its sites", "composition, at.%": {"Co": 89.3, "B": 10.7}, "the perfect crystal": "Co (hcp), P6_3/mmc (194)", "series": ["The residual resistivity of Co (hcp) with B between the sites", "The residual resistivity of Co (hcp) with defects, about 12 for each 100 of all the crystal's sites", "The residual resistivity of conductors with B between the sites, about 12 for each 100 of all the crystal's sites"], "method": "The Kubo–Greenwood formula, summed by our own script on the levels and velocities of plane-wave PAW DFT in VASP 6.6.1, in PBEsol, r²SCAN and LDA, all on structures that PBEsol relaxed at 520 eV on 2×2×2 k-points. Each method has one self-consistent run on each cell, on 8 other inequivalent k-points, at 400 eV, with a Gaussian smearing of 0.1 eV and the PBE PAW datasets B and Co. The moments are collinear and began parallel, but were free to turn over, and no other magnetic order was tried. Each spin's resistivity is fitted alone, and the two are combined in parallel, as if no spin flipped. PBEsol comes first, since r²SCAN tends to overestimate metals' moments. A periodic cell conducts perfectly by itself, so each one's conductivity, as a mean over directions, was summed with an added scattering rate η of 0.1 to 0.5 eV (a Lorentzian's half width), and fitted to 1/(ρ + aη) + cη. The result is the cells' mean ρ, and the extrapolation is our own. The atoms are at rest, so it leaves out phonons, as well as grain boundaries, surfaces, spin–orbit coupling and localisation beyond the cell.", "structures found by": "Three supercells of different shapes each had 192 Co sites. In each, 23 B atoms were put at random, but at least 2.45 Å apart, on images of one place. That place is the lowest that the learned potential PET-MAD found for a lone one, by relaxing it from 4 holes and points between neighbours. Each cell was shaken and relaxed on PET-MAD, and PBEsol then relaxed its atoms and its cell. The disorder is frozen in, and wasn't annealed. We didn't calculate whether the crystal would hold so much, or would hold it in this form, so a real film may instead have other defects, clusters or a second phase.", "our tests": "We compared about 680 of our results with about 3 defects for each 100 sites, in PBEsol, with the dilute limit by another method and program, which they needn't match exactly. In hosts with ample carriers, about 530 defects with no spin gave a median of 0.99 times that limit, with four fifths between 0.78 and 1.22 times, and all between 0.3 and 2.5. Another 70 weak scatterers, whose limit is under 5 µΩ·cm, gave 0.8 to 2.3 times, and 34 that were run with spin 0.2 to 1.9. In semimetals and other hosts with few carriers, 46 gave 0.1 to 3.3 times. That leaves out the cases that we call unresolved and ten whose guests lay in another place, and no larger amount was compared. The functionals share these errors, so their spread is no bound on them.", "lab check": "This method narrowly passed its lab check on crystals. r²SCAN (or PBEsol, for three with moments) was off by a factor of 1.32 on average, where our limit for passing is 1.35, against the measured residual resistivities of 21 crystals with 2 to 26% of vacancies or solutes. It gave 0.6 to 1.3 times the measured value, but 3.5 times for one nitride whose perfect crystal is unstable. It put in the right order all ten pairs that differ only in amount, and whose measured values differ by over 20%. None had interstitials or exchanged atoms, and none was of NiAl, TiN, Ru, Mo, Rh or Ir.", "doubts": ["Its moments began parallel, and its electrons' spins never flip. Unaligned moments or spin–orbit coupling could raise the value. r²SCAN tends to overestimate metals' moments.", "Some of these results are doubtful; see the notes after them."], "what failed in a cell": ["The PBEsol relaxation gave no result. It passed its time limit."], "results": {"PBEsol": {"the residual resistivity, in µΩ·cm": 48.9, "the same from each cell alone, µΩ·cm": [46.6, 51.3], "the same from η of 0.2 to 0.6 eV, µΩ·cm": 51.8, "the same for each spin alone, along the starting moments and against them, as a mean over the cells with spin, µΩ·cm": [66, 190], "the same for the perfect crystal, which should give zero, µΩ·cm": 0.3, "the perfect crystal's for each spin alone, µΩ·cm": [0.3, 3.0], "states at the Fermi level, per eV and atom": 0.93, "the perfect crystal's states there": 0.84, "mean and largest size of an atom's moment, μB": [1.28, 1.69], "each cell's net moment and the sum of its atoms' moments' sizes, μB": [[270.1, 273.9], [271.9, 276.0]]}, "r²SCAN": {"the residual resistivity, in µΩ·cm": 60.4, "the same from each cell alone, µΩ·cm": [56.5, 64.2], "the same from η of 0.2 to 0.6 eV, µΩ·cm": 60.8, "the same for each spin alone, along the starting moments and against them, as a mean over the cells with spin, µΩ·cm": [81, 240], "the same for the perfect crystal, which should give zero, µΩ·cm": 0.0, "the perfect crystal's for each spin alone, µΩ·cm": [0.0, 4.3], "states at the Fermi level, per eV and atom": 0.76, "the perfect crystal's states there": 0.76, "mean and largest size of an atom's moment, μB": [1.53, 1.94], "each cell's net moment and the sum of its atoms' moments' sizes, μB": [[321.5, 326.6], [324.6, 329.8]]}, "LDA": {"the residual resistivity, in µΩ·cm": 44.4, "the same from each cell alone, µΩ·cm": [42.7, 46.2], "the same from η of 0.2 to 0.6 eV, µΩ·cm": 48.8, "the same for each spin alone, along the starting moments and against them, as a mean over the cells with spin, µΩ·cm": [59, 180], "the same for the perfect crystal, which should give zero, µΩ·cm": 0.6, "the perfect crystal's for each spin alone, µΩ·cm": [0.8, 2.5], "states at the Fermi level, per eV and atom": 0.98, "the perfect crystal's states there": 0.88, "mean and largest size of an atom's moment, μB": [1.2, 1.6], "each cell's net moment and the sum of its atoms' moments' sizes, μB": [[254.9, 258.0], [255.9, 259.4]]}}, "the methods' range, as % of their mean": 31, "the resistivity over the number of defects for each 100 of all the sites, µΩ·cm": {"PBEsol": 4.1, "r²SCAN": 5.0, "LDA": 3.7}, "each element's rough share of the states at the Fermi level within the atoms' spheres, in PBEsol, %": {"Co": 99, "B": 1}, "the relaxed cells, in PBEsol": {"density, g/cm³": 8.97, "the perfect crystal's density, g/cm³": 9.47, "swelling over the perfect crystal with as many sites, % by volume (unsure by 0.5 points or more)": 7.9, "a guest's mean number of host atoms within 1.25 times its distance from the second nearest": {"Co": 7.3}, "the largest principal strain of any cell against the perfect crystal, at equal volumes, % (unsure by up to 2 points)": 4.5, "rms move of the atoms from their sites, Å": 0.34, "shortest and typical distance from an atom of the first element to the nearest of the second, Å": {"B–B": [1.74, 2.54], "B–Co": [1.85, 1.92], "Co–Co": [2.19, 2.34]}}, "the first cell": {"vectors, Å": [[11.152, 2.068, 4.31], [4.824, 0.165, -12.654], [-2.481, 12.805, -0.203]], "atoms, Å": [["B", 11.66, 6.63, -8.44], ["B", 13.16, 2.22, -8.38], ["B", 0.66, 2.11, -0.05], ["B", 9.12, 4.69, -10.54], ["B", 7.35, 4.24, -4.25], ["B", 9.42, 4.16, 2.19], ["B", 6.6, 6.61, -8.4], ["B", 4.47, 4.52, -10.65], ["B", 9.1, 10.75, -6.56], ["B", 3.17, 13.09, 1.92], ["B", 5.9, 2.06, 2.14], ["B", 3.36, 3.12, -10.37], ["B", 11.76, 8.62, -8.53], ["B", 6.17, 10.32, -6.59], ["B", 7.21, 4.24, -0.19], ["B", 3.61, 6.15, -10.6], ["B", 9.77, 12.23, -2.2], ["B", 10.89, 10.93, -1.88], ["B", 11.51, 6.22, -4.21], ["B", 10.21, 11.12, -8.71], ["B", 10.51, 12.97, -8.55], ["B", 8.31, 14.61, 2.02], ["B", 2.07, 4.64, -0.01], ["Co", 4.8, 1.44, -11.1], ["Co", 6.24, 0.87, -9.33], ["Co", 1.19, 3.61, -3.37], ["Co", 2.26, 2.9, -1.2], ["Co", 6.08, 3.61, -11.36], ["Co", 7.47, 3.08, -9.46], ["Co", 5.1, 5.84, -11.97], ["Co", 6.07, 5.0, -9.35], ["Co", 3.66, 7.88, -11.69], ["Co", 5.0, 7.27, -9.52], ["Co", 3.69, 3.55, -7.14], ["Co", 4.89, 2.82, -5.21], ["Co", 3.61, 3.58, -3.2], ["Co", 4.81, 2.86, -1.21], ["Co", 3.55, 3.48, 0.74], ["Co", 9.84, 3.36, -9.2], ["Co", 2.41, 5.8, -7.23], ["Co", 3.62, 5.01, -5.26], ["Co", 2.44, 5.77, -3.3], ["Co", 3.61, 5.06, -1.21], ["Co", 7.49, 5.99, -11.23], ["Co", 8.44, 5.61, -9.01], ["Co", 1.2, 7.85, -3.21], ["Co", 2.43, 7.14, -1.09], ["Co", 6.11, 8.03, -11.69], ["Co", 7.52, 7.81, -9.59], ["Co", -0.04, 10.01, -3.11], ["Co", 1.2, 9.26, -1.15], ["Co", 4.81, 10.13, -11.76], ["Co", 6.12, 9.56, -9.8], ["Co", 3.62, 12.26, -11.61], ["Co", 4.91, 11.62, -9.69], ["Co", 6.17, 3.55, -7.27], ["Co", 7.38, 2.72, -5.36], ["Co", 6.01, 3.51, -3.15], ["Co", 7.31, 2.72, -1.33], ["Co", 5.87, 3.6, 0.98], ["Co", 7.59, 3.21, 2.82], ["Co", 4.96, 5.83, -7.25], ["Co", 5.94, 5.0, -5.24], ["Co", 4.84, 5.75, -3.24], ["Co", 5.98, 5.1, -1.28], ["Co", 4.93, 5.89, 0.78], ["Co", 10.88, 5.4, -9.78], ["Co", 3.7, 7.89, -7.36], ["Co", 4.88, 7.16, -5.24], ["Co", 3.64, 7.87, -3.23], ["Co", 4.86, 7.21, -1.22], ["Co", 3.75, 7.96, 0.91], ["Co", 9.91, 7.61, -9.36], ["Co", 2.53, 10.01, -7.45], ["Co", 3.7, 9.29, -5.38], ["Co", 2.45, 9.97, -3.27], ["Co", 3.65, 9.29, -1.23], ["Co", 2.45, 10.02, 0.79], ["Co", 8.73, 9.77, -9.91], ["Co", 1.26, 12.16, -7.45], ["Co", 2.42, 11.38, -5.43], ["Co", 1.14, 12.08, -3.39], ["Co", 2.33, 11.4, -1.39], ["Co", 1.24, 12.12, 0.88], ["Co", 7.31, 11.62, -9.73], ["Co", 2.39, 1.43, -3.2], ["Co", 3.59, 0.73, -1.22], ["Co", 7.24, 1.54, -11.6], ["Co", 8.77, 1.03, -9.49], ["Co", 8.65, 3.58, -7.23], ["Co", 9.87, 2.77, -5.23], ["Co", 8.71, 3.51, -3.15], ["Co", 9.9, 2.84, -1.22], ["Co", 8.62, 3.4, 0.68], ["Co", 10.02, 3.02, 3.67], ["Co", 7.37, 5.56, -6.97], ["Co", 8.76, 5.01, -5.24], ["Co", 7.4, 5.77, -3.14], ["Co", 8.66, 5.01, -1.22], ["Co", 7.38, 5.81, 0.88], ["Co", 8.41, 5.42, 3.25], ["Co", 6.12, 8.09, -7.2], ["Co", 7.39, 7.13, -5.18], ["Co", 6.13, 7.8, -3.16], ["Co", 7.39, 7.17, -1.17], ["Co", 6.15, 7.96, 0.74], ["Co", 7.42, 7.39, 2.57], ["Co", 4.79, 10.03, -7.82], ["Co", 6.19, 9.18, -5.06], ["Co", 4.87, 9.95, -3.29], ["Co", 6.18, 9.3, -1.26], ["Co", 4.97, 10.08, 0.65], ["Co", 6.19, 9.57, 2.63], ["Co", 3.7, 12.16, -7.53], ["Co", 4.89, 11.36, -5.47], ["Co", 3.62, 12.09, -3.44], ["Co", 4.92, 11.4, -1.46], ["Co", 3.64, 12.02, 0.37], ["Co", 4.86, 11.92, 2.4], ["Co", 4.94, 1.45, -7.25], ["Co", 3.65, 13.48, -5.48], ["Co", 4.84, 1.41, -3.23], ["Co", 3.61, 13.52, -1.47], ["Co", 4.79, 1.41, 0.66], ["Co", 8.9, 14.15, -9.17], ["Co", 11.24, 3.42, -7.34], ["Co", 12.33, 2.76, -4.94], ["Co", 11.16, 3.57, -3.1], ["Co", 12.32, 2.79, -0.97], ["Co", 11.03, 3.47, 1.01], ["Co", 1.24, 0.65, -1.2], ["Co", 10.07, 5.62, -7.34], ["Co", 11.02, 4.76, -5.35], ["Co", 9.93, 5.66, -3.12], ["Co", 11.06, 4.93, -0.97], ["Co", 9.76, 5.73, 0.86], ["Co", 11.04, 5.14, 2.75], ["Co", 8.56, 7.6, -7.31], ["Co", 9.88, 7.06, -5.12], ["Co", 8.64, 7.85, -3.19], ["Co", 9.86, 7.11, -1.15], ["Co", 8.67, 7.94, 0.76], ["Co", 9.89, 7.26, 2.88], ["Co", 7.63, 9.89, -7.79], ["Co", 8.7, 9.18, -5.36], ["Co", 7.41, 9.94, -3.27], ["Co", 8.62, 9.26, -1.2], ["Co", 7.55, 10.15, 0.81], ["Co", 8.59, 9.38, 3.16], ["Co", 6.17, 12.1, -7.63], ["Co", 7.46, 11.33, -5.53], ["Co", 6.07, 12.06, -3.47], ["Co", 7.38, 11.38, -1.36], ["Co", 6.19, 12.15, 0.53], ["Co", 7.31, 11.53, 3.38], ["Co", 7.44, 1.45, -7.38], ["Co", 6.12, 13.45, -5.48], ["Co", 7.35, 1.37, -3.3], ["Co", 6.07, 13.5, -1.49], ["Co", 7.32, 1.35, 0.87], ["Co", 6.52, 13.74, 2.53], ["Co", 13.57, 3.53, -6.88], ["Co", 3.63, 0.8, -9.19], ["Co", 13.6, 3.47, -2.86], ["Co", 3.66, 0.67, -5.21], ["Co", 12.54, 5.59, -6.99], ["Co", 13.27, 4.96, -4.67], ["Co", 12.44, 5.67, -2.64], ["Co", 2.48, 2.8, -5.16], ["Co", 11.1, 7.68, -6.93], ["Co", 12.6, 7.34, -5.28], ["Co", 11.15, 7.86, -3.09], ["Co", 1.17, 5.1, -5.26], ["Co", 11.06, 7.84, 0.9], ["Co", 1.09, 5.13, -1.56], ["Co", 10.02, 9.51, -7.69], ["Co", 11.14, 9.32, -5.15], ["Co", 9.84, 9.95, -3.2], ["Co", 11.08, 9.24, -0.97], ["Co", 9.91, 9.9, 1.25], ["Co", -0.02, 7.22, -1.13], ["Co", 8.62, 12.2, -7.75], ["Co", 9.9, 11.45, -4.97], ["Co", 8.35, 12.13, -3.43], ["Co", 9.58, 11.36, -0.46], ["Co", 8.45, 12.33, 1.39], ["Co", -1.3, 9.31, -1.06], ["Co", 9.83, 1.43, -7.2], ["Co", 8.56, 13.46, -5.32], ["Co", 7.36, 14.25, -3.4], ["Co", 8.57, 13.5, -1.31], ["Co", 7.29, 14.22, 0.39], ["Co", 8.76, 13.45, 3.52], ["Co", 14.91, 5.55, -7.86], ["Co", 4.94, 2.92, -9.16], ["Co", 13.5, 7.73, -7.77], ["Co", 3.65, 4.99, -8.99], ["Co", 12.43, 9.93, -7.15], ["Co", 2.53, 7.3, -9.34], ["Co", 12.37, 9.98, -3.04], ["Co", 2.45, 7.19, -5.28], ["Co", 11.0, 11.84, -7.0], ["Co", 12.44, 11.37, -5.17], ["Co", 11.38, 12.17, -3.27], ["Co", 1.31, 9.29, -5.19], ["Co", 9.87, 14.16, -7.0], ["Co", 11.17, 13.5, -5.18], ["Co", 9.87, 14.13, -3.22], ["Co", -0.06, 11.34, -5.42], ["Co", 9.86, 14.15, 0.79], ["Co", -0.04, 11.42, -1.15], ["Co", 13.5, 12.09, -7.26], ["Co", 3.69, 9.36, -9.72], ["Co", 12.24, 14.16, -7.28], ["Co", 2.45, 11.5, -9.56]]}, "notes_on_the_results": {"doubts": ["The methods differ by over 30%.", "It rests on only 2 of the three cells.", "In the relaxation up to 17 of a cell's atoms on sites moved by over 0.6 Å, so many of its defects may have changed their form, and the name says only how they began.", "A cell changed its shape by 5%, which a film's surroundings might not allow."]}, "run_times": ["relaxations with the learned potential PET-MAD, and not DFT, 5 runs (57 to 215 atoms): 35 to 455 s each on 4 vCPUs (AMD EPYC, Intel Xeon).", "PBEsol test for moments, in VASP, 4 runs (192 to 215 atoms): 2,437 to 4,344 s each on 32 vCPUs (AMD EPYC, Intel Xeon).", "PBEsol relaxation, in VASP, 7 runs (192 to 215 atoms): 1,416 to 28,460 s each on 32 vCPUs (AMD EPYC).", "single point with optical matrix elements, in VASP, with no result as it ran out of memory, 6 runs: 7,764 to 18,535 s each on 32 vCPUs (AMD EPYC, Intel Xeon).", "r²SCAN single point with optical matrix elements, in VASP, 5 runs (192 to 215 atoms): 5,878 to 14,085 s each on 32 vCPUs (AMD EPYC, Intel Xeon).", "PBEsol single point with optical matrix elements, in VASP, 5 runs (192 to 215 atoms): 4,151 to 15,554 s each on 32 vCPUs (AMD EPYC, Intel Xeon).", "LDA single point with optical matrix elements, in VASP, 5 runs (192 to 215 atoms): 5,958 to 12,305 s each on 32 vCPUs (AMD EPYC, Intel Xeon).", "PBEsol relaxation, in VASP, with no result as it passed its time limit, 2 runs: 36,004 s each on 32 vCPUs (AMD EPYC)."]}